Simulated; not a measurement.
{"formula": "Hf2CoRu5B2", "space_group": "P4/mbm", "property": "plasma frequency and Fermi velocity", "method": {"name": "r²SCAN", "program": "The DFT code and BoltzTraP2 26.3.1", "known_error": "In our tests on 28 metals, its plasma frequencies missed the measured ones by 13% in the median and were mostly too high, most of all in the magnets Fe and FeSn, at 1.7 and 2.6 times the measured."}, "notes": ["BoltzTraP2 interpolated the bands from 96 irreducible k-points. The sums over the Fermi surface are at 300 K, without spin–orbit coupling. The plasma frequency is Drude's, unscreened. All electrons are taken to have one mean free path λ, which isn't calculated. Correlations that make electrons heavier are left out.", "These are the figures of the magnetic order that is given, and can change much with that order.", "The remaining notes are on the crystal's structure and ground state.", "r²SCAN can give a metal moments that are too large, or that the real one lacks, and can choose the wrong order."], "values": {"plasma_frequency_eV": 3.04, "rms_fermi_velocity_1e5_m_per_s": 3.44, "resistivity_times_mean_free_path_1e-16_ohm_m2": 19.8, "lowest_plasma_frequency_eV": 2.56, "highest_plasma_frequency_eV": 3.81, "resistivity_times_mean_free_path_along_best_axis_1e-16_ohm_m2": 12.8, "resistivity_times_mean_free_path_along_worst_axis_1e-16_ohm_m2": 27.1, "spin_polarisation_of_current_percent": 33}, "structure": {"cell": {"a": 9.243, "c": 3.051}, "sites": [["Hf", "4g", 0.1756, 0.6756, 0], ["Co", "2a", 0, 0, 0], ["Ru", "2c", 0, 0.5, 0.5], ["Ru", "8j", 0.0713, 0.2133, 0.5], ["B", "4g", 0.3753, 0.8753, 0]], "relaxed_in": "r²SCAN", "starting_structure": "a calculated one from the Alexandria database"}, "ground_state": {"method": "r²SCAN", "program": "dft", "energy_above_hull_meV_per_atom": 0, "magnetic_order": "ferromagnetic"}, "notes_on_the_results": {"notes": ["The plasma frequency is 2.56 eV in the ab plane and 3.81 along c, with a root mean square of 3.04.", "The resistivity times λ is 27.1 × 10⁻¹⁶ Ω m² in the ab plane and 12.8 along c, with a harmonic mean of 19.8.", "The mean plasma frequency is 2.48 eV for the majority spin and 1.75 eV for the minority spin, which add in squares. In these sums the two spins have 0.21 and 0.18 states per eV and atom, with root-mean-square velocities of 3.86 and 2.89 × 10⁵ m/s. With one relaxation time, the current's spin polarisation is 33%, in favour of the majority spin."]}, "run_times": {"this_property": ["r²SCAN single point with band energies, 3 runs (20 atoms, 352 k-points, spin-polarised): from 73 s (bands at 45 k-points) to 3.2 min (bands at 320 k-points) on 16 vCPUs (Intel Xeon), summing to 6.0 min.", "BoltzTraP2, band interpolation and Boltzmann transport, 2 runs (20 atoms, 29 bands): 4 s (45 irreducible k-points) and 5 s (96 irreducible k-points) on 4 vCPUs (Intel Xeon).", "Together these used 96 vCPU-minutes."]}}